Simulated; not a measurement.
{"formula": "ScAlO3", "space_group": "Pnma", "property": "point defect", "of": {"defect": "Al on Sc's site"}, "method": {"name": "HSE06 supercell at one k-point, with the atoms held where r²SCAN left them after a search in PBEsol, and corrected for its size", "program": "VASP 6.6.1, with our DFT code for the band gap and the permittivities, and pydefect 0.10.1 for the correction", "known_error": "This sort of defect wasn't checked systematically, but donors' levels deeper than 0.1 eV were 0.3 eV from measured ones on average, and anion vacancies' 0.5 eV; it binds localised holes less deeply than our study in r²SCAN, by up to 2 eV in the widest gaps."}, "notes": ["Charges from +2 to −2 were calculated, in a supercell of 80 atoms whose images lie 9.9 Å apart. There, at one mean-value k-point, away from Γ, VASP relaxed 15 defect structures with PBEsol, and then, with r²SCAN, the best at each charge that the defect held. A relaxation stops, often at its first step in the second functional, once it is predicted to gain under 4 meV more in the first or 8 meV in the second, and that gain is counted. One that runs out of steps may have up to 50 meV left. The size correction (after Kumagai and Oba) uses a static permittivity of 16 to 20 by axis.", "An electron that might trap itself beside it wasn't sought.", "The remaining notes are on the crystal's structure and ground state.", "The gap in r²SCAN is typically 20 to 30% too narrow, by our tests."], "caution": "Some of these results are doubtful; see the notes after them.", "structure": {"cell": {"a": 5.223, "b": 7.211, "c": 4.929}, "sites": [["Sc", "4c", 0.0695, 0.25, 0.4784], ["Al", "4a", 0, 0, 0], ["O", "4c", 0.4555, 0.25, 0.6208], ["O", "8d", 0.1947, 0.5617, 0.6915]], "relaxed_in": "r²SCAN", "starting_structure": "a measured one from the Crystallography Open Database"}, "values": {"stable_charges": null, "transition_levels": null}, "ground_state": {"method": "r²SCAN", "program": "our DFT code", "energy_above_hull_meV_per_atom": 15, "magnetic_order": "none"}, "notes_on_the_results": {"notes": ["VASP then ran HSE06 on three of the defect's structures and on the perfect cell, with the atoms held. Those are the states that were stable in r²SCAN or might become so, and the hybrid hasn't tested any other charge. The valence-band top is the perfect cell's highest level, moved by r²SCAN's step from its k-point to the true top, and the gap of 6.6 eV is HSE06's by our DFT code.", "Its levels in HSE06 aren't settled, since the study in r²SCAN, with self-interaction taken out, traps a hole on it, and the hybrid binds it less than that study does, and by under 0.6 eV if at all, on a structure from that study.", "Counting from the valence-band top, the study from r²SCAN's energies, in the same gap, has (+2/+1) unsettled at 0.17 eV; (+1/0) at 0.71 eV. That study's energy at a charge of +1 isn't plain r²SCAN's, whose self-interaction tends to spread a carrier. The trapped hole's energy is taken from its orbital, as calculated in the same structure without that carrier.", "These further numbers aren't settled. By HSE06's own states, at +2, +1 and 0, the metastable (+1/0) lies 0.34 eV above the valence-band top, and (+2/0) lies 0.56 eV above the valence-band top."]}, "run_times": {"this_property": ["Our DFT code, r²SCAN single point (20 atoms, 72 k-points): 7 s on 4 vCPUs (AMD EPYC).", "Our DFT code, HSE06 single point with band energies (20 atoms, 36 k-points, bands at 4 k-points): 47 s on 16 vCPUs (AMD EPYC).", "Our DFT code, r²SCAN single point with band energies (20 atoms, 96 k-points, bands at 4 k-points): 13 s on 4 vCPUs (AMD EPYC).", "Our DFT code, r²SCAN DFPT Γ-point phonons, permittivity and Born charges with their ground state (20 atoms, 72 k-points, further k-points of its own for the field's response): 28 s on 16 vCPUs (AMD EPYC).", "pydefect, finite-size charge corrections, 25 runs: 2 to 4 s each on 4 vCPUs, summing to 58 s.", "Its runs, timed or not, include those on the perfect crystal, and the semilocal search for the defect's structures."]}}